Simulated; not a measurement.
{"formula": "FeTaO4", "space_group": "Pna2_1", "property": "Bader charges", "method": {"name": "r²SCAN+U (U = 2.5 eV on Fe), with Bader's analysis of the density", "program": "our DFT code", "known_error": "In our tests on over 100 crystals, our DFT code's and VASP's mean charges of an element differed by 0.01 e in the median, and by about 0.3 e at most, in perchlorates, where our DFT code's match a calculation with all the electrons."}, "notes": ["A Bader charge is not an oxidation state: in a salt it's usually smaller, and in an alloy it also counts how the atoms share the space.", "Our own script averages the atoms' charges, and gives any maximum of the density on a bond between two like atoms of a non-metal or metalloid to those atoms.", "The values leave out spin–orbit coupling.", "The remaining notes are on the crystal's structure and ground state.", "In our tests on oxides, the gap in r²SCAN with a U missed measured ones by 0.5 eV on average, and was about as often too wide as too narrow.", "r²SCAN+U can choose the wrong magnetic order, or give one to a crystal that really has none."], "values": {"mean_charges_e": {"Fe": 1.97, "Ta": 3.04, "O": -1.25}, "mean_basin_volumes_Å3": {"Fe": 7.7, "Ta": 9.0, "O": 12.2}}, "structure": {"cell": {"a": 5.614, "b": 9.306, "c": 5.03}, "sites": [["Fe", "4a", 0.0749, 0.1212, 0], ["Ta", "4a", 0.087, 0.6272, 0.0189], ["O", "4a", 0.1285, 0.24, 0.342], ["O", "4a", 0.1303, 0.5094, 0.6776], ["O", "4a", 0.1383, 0.739, 0.3328], ["O", "4a", 0.1373, 0.0128, 0.6689]], "relaxed_in": "r²SCAN+U (U = 2.5 eV on Fe)", "starting_structure": "a calculated one from the Alexandria database"}, "ground_state": {"method": "r²SCAN+U", "program": "our DFT code", "energy_above_hull_meV_per_atom": 16, "magnetic_order": "antiferromagnetic"}, "notes_on_the_results": {"notes": ["The remaining notes are on the crystal's structure and ground state.", "The crystal lies 16 meV per atom above another structure of this formula, one from the Materials Project in space group P2/c."]}, "run_times": {"this_property": ["Our DFT code, r²SCAN+U single point with Bader charges (24 atoms, 150 k-points, spin-polarised): 96 s on 16 vCPUs (Intel Xeon)."]}}